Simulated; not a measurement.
{"formula": "BaAgAuSn2", "space_group": "I-4m2", "property": "electric field gradients and quadrupole couplings", "method": {"name": "r²SCAN", "program": "dft", "known_error": "These runs use's own PAW data, which differ from the ground state's."}, "notes": ["The gradients are for atoms at rest. Vzz is the tensor's principal value of largest size. A coupling is the size of eQVzz/h, for the isotope's tabulated quadrupole moment Q (Stone, IAEA, INDC(NDS)-0833, 2021).", "Spin–orbit coupling is left out, which can move the gradients at and beside Au and Sn. In our tests it moved some heavy elements' by next to nothing, and Bi's in Bi₂Se₃ by over half."], "caution": "Some of these results are doubtful; see the notes after them.", "structure": {"cell": {"a": 4.858, "c": 11.362}, "sites": [["Ba", "2a", 0, 0, 0], ["Ag", "2c", 0, 0.5, 0.25], ["Au", "2d", 0, 0.5, 0.75], ["Sn", "4e", 0, 0, 0.3718]], "relaxed_in": "r²SCAN", "starting_structure": "a calculated one from the Alexandria database"}, "values": {"sites": {"Ba": {"Vzz_1e21_V_per_m2": 0.41, "asymmetry": 0.0, "isotope": "137Ba", "quadrupole_coupling_size_MHz": 2.33, "highest_NQR_line_MHz": 1.17}, "Ag": {"Vzz_1e21_V_per_m2": -1.91, "asymmetry": 0.0}, "Au": {"Vzz_1e21_V_per_m2": -2.29, "asymmetry": 0.0, "Vzz_axis": "along c", "isotope": "197Au", "quadrupole_coupling_size_MHz": 30.3, "highest_NQR_line_MHz": 15.2}, "Sn": {"Vzz_1e21_V_per_m2": 9.68, "asymmetry": 0.58}}}, "ground_state": {"method": "r²SCAN", "program": "dft", "energy_above_hull_meV_per_atom": 16, "magnetic_order": "none"}, "notes_on_the_results": {"notes": ["By Löwdin's projections in the DFT code, Au's d orbitals hold 9.67 electrons, and dxy + dx²−y² − (dxz + dyz)/2 − dz² is 0.00, with z along the axis of Vzz. These counts move charge from anions to cations, so they compare only between sites with like neighbours, and to about 0.03 electron. A positive imbalance makes Vzz more positive, but uneven p orbitals, which aren't counted, often outweigh it.", "The gradient at Au is less sure than the known error says. Those of linear gold(I) were 11 to 38% too small, and those of square-planar gold(III) up to 1.9 mm/s off, most of all where the measured one is near zero.", "At Ba, Ag and Sn, a coarser mesh of k-points may change the gradient by up to a quarter, or by 0.04 × 10²¹ V/m² where it is small."]}, "run_times": {"this_property": ["r²SCAN single point with electric field gradients (5 atoms, 3,200 k-points): 46 s on 4 vCPUs (Intel Xeon).", "r²SCAN single point with electric field gradients on a coarser k-mesh as a check (5 atoms, 1,600 k-points): 37 s on 4 vCPUs (Intel Xeon).", "r²SCAN single point (5 atoms, 600 k-points): 26 s on 4 vCPUs (AMD EPYC).", "Together these used 7.3 vCPU-minutes."]}}